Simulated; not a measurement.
{"formula": "BaF2", "space_group": "P6_3/mmc", "property": "band gap", "method": {"name": "HSE06, without phonons or spin–orbit coupling, but for the values that name the coupling", "program": "dft"}, "notes": ["The remaining notes are on the crystal's structure and ground state.", "A real form can lie above another if it is made at high pressure or temperature. DFT can also misrank two forms, as r²SCAN puts rutile above anatase, and hcp Co above bcc."], "structure": {"cell": {"a": 4.403, "c": 6.009}, "sites": [["Ba", "2c", "1/3", "2/3", 0.25], ["F", "2a", 0, 0, 0], ["F", "2d", "1/3", "2/3", 0.75]], "relaxed_in": "r²SCAN", "starting_structure": "a calculated one from the Materials Project"}, "values": {"band_gap_eV": 7.99, "gap_type": "indirect", "valence_top_at": "Γ", "conduction_bottom_at": "K", "least_direct_gap_eV": 8.17, "least_direct_gap_at": "K", "band_gap_with_spin_orbit_eV": 7.99}, "measured": ["Measured on BaF2 (Fm-3m): band gap 10.5 eV.", "Measured on BaF2 (Fm-3m): band gap 10.6 eV (probably a direct gap, at 298 K, by two-photon absorption).", "Measured on BaF2 (Fm-3m): smallest direct gap 11.0 eV (far-UV reflectance)."], "ground_state": {"method": "r²SCAN", "program": "dft", "energy_above_hull_meV_per_atom": 95, "band_gap_eV": 6.65, "magnetic_order": "none"}, "notes_on_the_results": {"notes": ["Spin–orbit coupling doesn't change the gap in r²SCAN on this structure, and so is taken not to change HSE06's.", "The remaining notes are on the crystal's structure and ground state.", "The crystal lies 95 meV per atom above another structure of this formula, a measured one (COD 9009004) in space group Fm-3m."], "on_the_method": {"known_error": "In our tests on 19 halides to which it gave over 6 eV, HSE06 was 2 eV narrower than the measured gap on average."}}, "run_times": {"this_property": ["HSE06 single point with band energies (6 atoms, 75 k-points, bands at 2 k-points): 8 s on 16 vCPUs (AMD EPYC).", "r²SCAN+SOC single point with band energies (6 atoms, 100 k-points, with a search for the band edges over many further k-points): 7 s on 16 vCPUs (AMD EPYC).", "Together these used 4.0 vCPU-minutes.", "Of these, the runs added for a study of the band edges with spin–orbit coupling (methods run: r²SCAN+SOC) used 1.9 vCPU-minutes.", "A calculation may also rest on runs that weren't added for it."]}}